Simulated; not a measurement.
{"formula": "La4Pd2In5", "space_group": "P2/m", "property": "Bader charges", "method": {"name": "r²SCAN, with Bader's analysis of the density", "program": "our DFT code", "known_error": "In our tests on over 100 crystals, our DFT code's and VASP's mean charges of an element differed by 0.01 e in the median, and by about 0.3 e at most, in perchlorates, where our DFT code's match a calculation with all the electrons."}, "notes": ["Sites are numbered by element in the order of the structure's list, and are given only where an element's atoms differ by 0.05 e or more.", "A Bader charge is not an oxidation state: in a salt it's usually smaller, and in an alloy it also counts how the atoms share the space.", "Our own script averages the atoms' charges, and gives any maximum of the density on a bond between two like atoms of a non-metal or metalloid to those atoms.", "Electrons between the atoms, as in an electride, count as an atom's unless the density has a maximum there."], "structure": {"cell": {"a": 7.924, "b": 3.813, "c": 10.051, "beta": 94.54}, "sites": [["La", "2m", 0.2599, 0, 0.5549], ["La", "2m", 0.3314, 0, 0.1378], ["Pd", "2n", 0.4312, 0.5, 0.3622], ["In", "1b", 0, 0.5, 0], ["In", "2n", 0.0499, 0.5, 0.307], ["In", "2n", 0.3086, 0.5, 0.842]], "relaxed_in": "r²SCAN", "starting_structure": "a calculated one from the Alexandria database"}, "values": {"mean_charges_e": {"La": 1.37, "Pd": -1.17, "In": -0.63}, "charges_of_unlike_sites_e": {"La1": 1.4, "La2": 1.34, "In1": -0.57, "In2": -0.64, "In3": -0.64}, "mean_basin_volumes_Å3": {"La": 24.0, "Pd": 24.7, "In": 31.4}}, "ground_state": {"method": "r²SCAN", "program": "our DFT code", "energy_above_hull_meV_per_atom": 91, "magnetic_order": "none"}, "run_times": {"this_property": ["Our DFT code, r²SCAN single point with Bader charges (11 atoms, 280 k-points): 19 s on 16 vCPUs (AMD EPYC)."]}}